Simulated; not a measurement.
{"formula": "NpO2(SO4)", "space_group": "P2_1/c", "property": "magnetic ordering temperature, exchange couplings and magnons", "method": {"name": "r²SCAN+U (U = 1 eV on Np) fit to collinear orders' energies, with a classical Monte Carlo", "program": "The DFT code and UppASD 6.0.2", "known_error": "Our tests had too few crystals with such spins to give its error."}, "notes": ["These values belong to the calculated collinear order, which may well not be the real one, and another order would have others.", "The couplings are from the energies of collinear orders, with the relaxed crystal held. 14 runs were made, in cells of up to 64 atoms. The k-meshes have 12 to 24 points.", "The Curie–Weiss temperature is much rougher than an ordering temperature, and can have the wrong sign where couplings compete.", "With the same couplings, quantum spins S would have mean-field and Curie–Weiss temperatures (S + 1)/S times as large as these classical ones.", "With a U the couplings and magnons may still be too strong. Classical spins order too low, which can hide that in the temperature.", "The remaining notes are on the crystal's structure and ground state.", "The ground state's moments on neptunium are the spins alone, without the orbital moments that spin–orbit coupling brings. The real moments on neptunium, and their order, may be quite different, or they may vanish.", "With spin–orbit coupling a gap in r²SCAN+U is usually too narrow, so it needn't be nearer the real one than the gap without.", "r²SCAN+U can choose the wrong magnetic order, or give one to a crystal that really has none."], "caution": "Some of these results are doubtful; see the notes after them.", "structure": {"cell": {"a": 6.756, "b": 5.84, "c": 12.817, "beta": 102.58}, "sites": [["Np", "4e", 0.1859, 0.2326, 0.337], ["S", "4e", 0.2788, 0.5408, 0.1044], ["O", "4e", 0.107, 0.5323, 0.7739], ["O", "4e", 0.1097, 0.7056, 0.0953], ["O", "4e", 0.2575, 0.4932, 0.398], ["O", "4e", 0.2463, 0.1571, 0.6702], ["O", "4e", 0.2885, 0.0405, 0.4969], ["O", "4e", 0.4698, 0.656, 0.1531]], "relaxed_in": "r²SCAN+U (U = 1 eV on Np)", "starting_structure": "a guess, made by putting other elements into another crystal's structure, and relaxing or resizing it with learned potentials"}, "values": {"curie_temperature_K": null}, "ground_state": {"method": "r²SCAN+U", "program": "dft", "energy_above_hull_meV_per_atom": 0, "magnetic_order": "ferromagnetic", "kind_of_order_is_decided_in_this_method": false}, "notes_on_the_results": {"notes": ["Because of the f moments of Np, none of the figures below is given as a value.", "They are fitted to E = −Σ J e·e over pairs of unit vectors, so a positive J favours parallel spins. There are 7 couplings, out to 6.2 Å, which take in those of longer bonds. Of the couplings, 3 are too small to tell from none, and taken as none. The fit misses the energies by 0.02 meV per spin, where those energies span 0.38 meV per spin. The spins are Np 1.0 μB, by the orders' net moments. Spin–orbit coupling is left out, and the functional describes the f moments of Np badly, so what follows may be far from the truth.", "The chief couplings in meV, each with the first atom's number of such neighbours: Np–Np +0.15 (2 at 4.17 Å), −0.02 (1 at 5.93 Å), −0.03 (1 at 5.97 Å), +0.02 (2 at 5.97 Å).", "All of one atom's couplings add up to: Np +0.28 meV.", "Cooled in UppASD, the model ends in another collinear order, 0.05 meV per spin below this order. That gain is 26.5% of the cooled state's energy. In that state the Np–Np pairs at 5.93 Å that are parallel in this order have a mean cosine of −1.00, and the Np–Np pairs at 5.97 Å that are parallel in this order have a mean cosine of +0.33.", "In a classical Monte Carlo (UppASD) the cooled state orders at 0.83 K, against 1.5 K in mean field. That state isn't the collinear order that was calculated. The Curie–Weiss temperature is +1.1 K for these classical spins.", "The remaining notes are on the crystal's structure and ground state.", "The magnetic order is undecided, since the lowest states are too close to rank with confidence.", "The gap depends on the order: in r²SCAN+U and on the same k-points, another state, with opposed spins and no net moment, has a gap that is 0.07 eV wider."]}, "run_times": {"this_property": ["r²SCAN+U single point, 14 runs (spin-polarised): from 19 s (32 atoms, 24 k-points) to 76 s (64 atoms, 12 k-points) on 16 vCPUs, summing to 12 min.", "UppASD, classical Heisenberg Monte Carlo temperature scan with the model's ground state (4 spins and 12 couplings per cell, supercells of some thousands of spins): 27 s on 16 vCPUs (AMD EPYC).", "Together these used 3.2 vCPU-hours."]}}